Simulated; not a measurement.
{"formula": "MnO", "space_group": "Fm-3m", "property": "the electronic and static permittivities, Born charges and optical vibrations at Γ", "method": {"name": "the dielectric response, starting from the crystal as relaxed in r²SCAN", "program": "our DFT code", "run_in": "PBEsol+U", "as_run": ["Perturbation theory here doesn't take r²SCAN with spin, so the crystal was relaxed again in PBEsol+U, with a U of 3.9 eV on Mn. Its cell is then 2.3% larger, and its gap on the k-mesh is 1.64 eV."], "in_general": "Perturbation theory gives the electronic permittivity and Born charges, without dispersion corrections. Where it can't take the ground state's functional, the crystal is relaxed in another. Harmonic vibrations give the ions' part. Against measurements, r²SCAN's electronic permittivity was typically 5% off (HSE06's 2%), at worst 31% high or 66% low, and the top frequency 3%. Across 120 crystals, r²SCAN's static permittivity was typically 4% off below 20, and 21% above. Our DFT code gives the electrons' response and force constants. A repeat uses VASP. Our own scripts take slopes where VASP gives only forces or Berry phases, impose symmetry and sum rules, find the modes, and apply Gonze and Lee's formulas.", "caveats": ["In our tests on other crystals, without a U, PBEsol's electronic permittivity was typically 10% above measurement, and more at narrow gaps."]}, "notes": ["Our DFT code calculated the response to a field and the vibrations at Γ by perturbation theory in PBEsol+U, for the relaxed crystal, in its magnetic order and averaged over that order's domains."], "structure": {"cell": {"a": 4.414}, "sites": [["Mn", "4a", 0, 0, 0], ["O", "4b", 0.5, 0.5, 0.5]], "relaxed_in": "r²SCAN", "starting_structure": "a measured one from the Crystallography Open Database"}, "values": {"electronic_permittivity": 5.21, "static_permittivity": 22.0, "refractive_index": 2.284, "birefringence": 0, "lowest_optical_vibration_at_Γ_in_cm⁻¹": 250, "highest_vibration_at_Γ_without_the_longitudinal_shift_in_cm⁻¹": 250, "highest_vibration_at_Γ_with_the_longitudinal_shift_in_cm⁻¹": 513}, "notes_on_the_results": {"notes": ["Perturbation theory here doesn't take r²SCAN with spin, so the crystal was relaxed again in PBEsol+U, with a U of 3.9 eV on Mn. Its cell is then 2.3% larger, and its gap on the k-mesh is 1.64 eV. In our tests on other crystals, without a U, PBEsol's electronic permittivity was typically 10% above measurement, and more at narrow gaps.", "Electronic permittivity ε∞, with the ions held: 5.21. Well below the gap and above the vibrations, the mean gives a refractive index of 2.284.", "Born charges in e, as means over directions: Mn +2.41, O −2.41.", "Static permittivity, with the ions free and the cell held: 22.0. The ions' part comes from the vibration at 250 cm⁻¹, whose kinetic energy is 77% O and 23% Mn.", "Optical vibrations at Γ, without the longitudinal shift, in cm⁻¹: 250* (×3). Those marked * are infrared-active. With the field that a long polar wave brings, the highest frequency in any direction is 513 cm⁻¹."]}, "run_times": {"this_calculation": ["Our DFT code, PBEsol+U single point, 2 runs (4 atoms, spin-polarised): 2 s (196 k-points) and 3 s (864 k-points) on 4 vCPUs (Intel Xeon).", "Our DFT code, PBEsol+U relaxation (4 atoms, 196 k-points, spin-polarised, 5 steps): 4 s on 4 vCPUs (Intel Xeon).", "Our DFT code, PBEsol+U single point with band energies, 2 runs (4 atoms, 864 k-points, spin-polarised): 4 s (bands at 150 k-points) and 7 s (bands at 18 k-points) on 4 vCPUs (Intel Xeon).", "Our DFT code, PBEsol+U DFPT Γ-point phonons, permittivity and Born charges with their ground state (4 atoms, 432 k-points, 576-point k-mesh for the field's response in a reduced basis, spin-polarised): 2.4 min on 4 vCPUs (Intel Xeon).", "Together these used 11 vCPU-minutes."]}}